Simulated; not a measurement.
{"formula": "SrBi2Nb2O9", "space_group": "Cmc2_1", "property": "an insulator's quasiparticle gap, as photoemission measures it", "method": {"name": "G₀W₀, starting from the crystal as relaxed in r²SCAN", "program": "dft", "settings": {"start": "r²SCAN"}, "as_run": ["G₀W₀ from r²SCAN, by the DFT code, on the structure that r²SCAN relaxed in the DFT code, with the screening's full dependence on frequency and without spin–orbit coupling or phonons."], "by_quantity": ["band gap, least direct gap: G₀W₀ from r²SCAN"], "in_general": "One step of many-body perturbation theory corrects a starting functional's band edges for screened exchange and correlation. Excitons, phonons and spin–orbit coupling, which usually lower absorption edges, are left out. Started from r²SCAN it averaged 0.1 eV above 24 simple solids' measured gaps, and started from HSE06 0.3, scattering by 0.2. From r²SCAN, shallow filled d levels left gaps too narrow, by 1.4 eV in CuCl and 0.5 in ZnO, probably partly because our basis is incomplete. The DFT code calculates the quasiparticle levels. Our own scripts extrapolate them in plane waves and k-points, interpolate the corrections onto the crystal's denser bands, and for heavy atoms may estimate spin–orbit coupling from its effect in r²SCAN."}, "notes": ["G₀W₀ from r²SCAN, by the DFT code, on the structure that r²SCAN relaxed in the DFT code, with the screening's full dependence on frequency and without spin–orbit coupling or phonons."], "caution": "Some of these results are doubtful; see the notes after them.", "values": {"band_gap_by_G₀W₀_from_r²SCAN_in_eV": 3.97, "least_direct_gap_by_G₀W₀_from_r²SCAN_in_eV": 3.98, "excess_of_the_least_direct_gap_over_the_band_gap_by_G₀W₀_from_r²SCAN_in_eV": 0}, "structure": {"cell": {"a": 24.981, "b": 5.573, "c": 5.591}, "sites": [["Sr", "4a", 0, 0.25, 0], ["Bi", "8b", 0.1998, 0.2188, 0.078], ["Nb", "8b", 0.0835, 0.2504, 0.4966], ["O", "4a", 0, 0.297, 0.4636], ["O", "8b", 0.0675, 0.0188, 0.7378], ["O", "8b", 0.0847, 0.4754, 0.1987], ["O", "8b", 0.1567, 0.1833, 0.4613], ["O", "8b", 0.2501, 0.479, 0.2829]], "relaxed_in": "r²SCAN", "starting_structure": "a calculated one from the Materials Project"}, "notes_on_the_results": {"notes": ["Band gap by G₀W₀: 3.97 eV, direct, at the zone-boundary point k = (1, 0, 0). Other k-points, in another valley or along a flat band, lie so near an edge in energy that whether the gap is direct is too close to tell. Taken at face value, the valence band is 0.04 eV lower at the zone-boundary point k = (0.5, 0.5, 0.5) than at the zone-boundary point k = (1, 0, 0), and the conduction band is about as high at Γ as at the zone-boundary point k = (1, 0, 0). Here k is in the reciprocal axes of the conventional cell.", "In r²SCAN, G₀W₀'s two edge states lie 2.82 eV apart. With bare exact exchange in place of r²SCAN's exchange and correlation they would lie 12.1 eV apart, so screening takes back 8.1 eV. The quasiparticles' weights Z are 0.76 at the top and 0.79 at the bottom.", "Convergence: 20 k-points, with the screening and the empty bands cut off at 100 eV, give an unconverged 3.78 eV. Extrapolating the mesh, from 9 and 20 points, changes that by 0.00 eV. Extrapolating the basis, by runs with harder PAW files and cutoffs of up to 260 eV on a coarser mesh, and by a remainder that is fitted to higher cutoffs in small cells, changes it by +0.20 eV. An edge lies between the mesh's points, where the correction is interpolated. The numerical error is about ±0.07 eV, mostly from the basis.", "Spin–orbit coupling changes r²SCAN's gap by under 0.02 eV."], "on_the_method": {"caveats": ["An edge lies between the mesh's points, where the correction is interpolated. The numerical error is about ±0.07 eV, mostly from the basis."], "uncertainty_of_the_calculation": {"band gap": "0.07 eV"}}}, "run_times": {"this_calculation": ["G₀W₀@r²SCAN quasiparticle energies with their ground state, 3 runs (28 atoms): from 30 s (9 k-points, 1,004 bands, 100 eV screening cutoff) to 2.2 min (20 k-points, 1,004 bands, 100 eV screening cutoff) on 16 vCPUs (AMD EPYC), summing to 3.5 min.", "G₀W₀@r²SCAN quasiparticle energies with their ground state, 2 runs (28 atoms, 4 k-points): 27 s (1,004 bands, 100 eV screening cutoff) and 54 s (1,087 bands, 105 eV screening cutoff) on 4 vCPUs (AMD EPYC).", "G₀W₀@r²SCAN quasiparticle energies with their ground state (28 atoms, 4 k-points, 3,840 bands, 260 eV screening cutoff): 3.0 min on 60 vCPUs (AMD EPYC).", "r²SCAN single point with band energies, 2 runs (28 atoms, 36 k-points): 16 s (bands at 1 k-point) and 17 s (bands at 3 k-points) on 4 vCPUs (AMD EPYC).", "r²SCAN+SOC single point with band energies (28 atoms, 36 k-points, with a search for the band edges over many further k-points): 57 s on 16 vCPUs (Intel Xeon).", "Together these used 4.3 vCPU-hours."]}}